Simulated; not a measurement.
{"formula": "SrCuScSe3", "space_group": "Cmcm", "property": "Bader charges", "method": {"name": "r²SCAN, with Bader's analysis of the density", "program": "our DFT code", "known_error": "In our tests on over 100 crystals, our DFT code's and VASP's mean charges of an element differed by 0.01 e in the median, and by about 0.3 e at most, in perchlorates, where our DFT code's match a calculation with all the electrons."}, "notes": ["A Bader charge is not an oxidation state: in a salt it's usually smaller, and in an alloy it also counts how the atoms share the space.", "Our own script averages the atoms' charges, and gives any maximum of the density on a bond between two like atoms of a non-metal or metalloid to those atoms.", "The remaining notes are on the crystal's structure and ground state.", "r²SCAN puts Cu's and Ag's filled d levels too high, so such a compound's gap is typically 0.6 to 1.1 eV too narrow, and can close."], "values": {"mean_charges_e": {"Sr": 1.53, "Cu": 0.31, "Sc": 1.8, "Se": -1.21}, "mean_basin_volumes_Å3": {"Sr": 19.1, "Cu": 13.7, "Sc": 10.8, "Se": 30.9}}, "structure": {"cell": {"a": 3.987, "b": 13.438, "c": 10.186}, "sites": [["Sr", "4c", 0, 0.2484, 0.25], ["Cu", "4c", 0, 0.5296, 0.25], ["Sc", "4a", 0, 0, 0], ["Se", "4c", 0, 0.9249, 0.25], ["Se", "8f", 0, 0.366, 0.5573]], "relaxed_in": "r²SCAN", "starting_structure": "a calculated one, made by putting other elements into a structure from the Materials Project or the Crystallography Open Database and relaxing it with the learned potential PET-OMat"}, "ground_state": {"method": "r²SCAN", "program": "our DFT code", "energy_above_hull_meV_per_atom": 0, "magnetic_order": "none"}, "run_times": {"this_property": ["Our DFT code, r²SCAN single point with Bader charges (12 atoms, 180 k-points): 37 s on 4 vCPUs (AMD EPYC)."]}}